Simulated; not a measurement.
{"formula": "V2PtGa", "space_group": "P4/mmm", "property": "relaxed structure and formation energy", "method": {"name": "r²SCAN", "program": "dft", "known_error": "On magnetic metals in our tests, it missed measured formation enthalpies by 0.08 eV per atom and volumes by 2% on average. Its competing phases and elements may have used any of our builds. Put on one zero, their energies agreed within 0.13 meV per atom in nine of ten, but about one magnetic run in fifty ended in another state."}, "notes": ["A learned potential took the relaxation's first steps, and DFT finished it. No distortion of lower symmetry was looked for, except any that an order of spins or orbitals brings, so the crystal may be unstable against one.", "The values with spin–orbit coupling rest on a further run, with no atom moved and the spins started along c. All the others leave it out.", "The hull is built from a list of measured and predicted phases of these elements, in the same method. Most of those were relaxed by a learned potential and then loosely by DFT, which in a few left the potential's cell as it was.", "In our tests the cohesive energies of 22 transition metals missed by 0.4 eV per atom on average, and a compound carries its elements' errors in proportion.", "The states at the Fermi level are averaged over about 0.1 eV.", "The formation energy is relative to bcc V, fcc Pt and α-Ga.", "Our list of phases has no other structure of this formula, so none was compared.", "r²SCAN can give a metal moments that are too large, or that the real one lacks, and can choose the wrong order."], "structure": {"cell": {"a": 3.713, "c": 4.152}, "sites": [["V", "2e", 0, 0.5, 0.5], ["Pt", "1a", 0, 0, 0], ["Ga", "1c", 0.5, 0.5, 0]], "relaxed_in": "r²SCAN", "before_relaxation": {"source": "a calculated one from the Alexandria database", "space_group": "P4/mmm", "cell": {"a": 3.698, "c": 4.149}, "sites": [["V", "2e", 0, 0.5, 0.5], ["Pt", "1a", 0, 0, 0], ["Ga", "1c", 0.5, 0.5, 0]]}}, "values": {"formation_energy_eV_per_atom": -0.522, "energy_above_hull_meV_per_atom": 18, "cohesive_energy_eV_per_atom": 4.99, "band_gap_eV": 0.0, "states_at_fermi_level_per_eV_per_atom": 0.75, "unenhanced_sommerfeld_coefficient_mJ_per_K2_per_mol_of_atoms": 1.76, "density_g_per_cm3": 10.64, "volume_Å3_per_atom": 14.31, "magnetic_order": "antiferromagnetic", "kind_of_order_is_decided_in_this_method": true, "net_moment_μB_per_formula_unit": 0.0, "formation_energy_with_spin_orbit_eV_per_atom": -0.519, "band_gap_with_spin_orbit_eV": 0.0, "states_at_fermi_level_with_spin_orbit_per_eV_per_atom": 0.73, "dimensions_of_bonding": 3, "is_polar": false, "nearest_neighbours_Å": {"Pt–Ga": 2.63, "V–V": 2.63}, "neighbours": {"V": "4 V at 2.63 Å, 4 Pt at 2.79 Å and 4 Ga at 2.79 Å [cuboctahedron]", "Pt": "4 Ga at 2.63 Å and 8 V at 2.79 Å [cuboctahedron]", "Ga": "4 Pt at 2.63 Å and 8 V at 2.79 Å [cuboctahedron]"}, "shortest_distances_of_other_pairs_Å": {"Pt–Pt": 3.71, "Ga–Ga": 3.71}, "lowest_mixture_of_other_formulas": [{"formula": "VPtGa", "space_group": "P6_3/mmc", "share_of_atoms": 0.462, "formation_energy_eV_per_atom": -0.63, "structure_is_by_analogy": true}, {"formula": "V3Pt", "space_group": "Pm-3n", "share_of_atoms": 0.308, "formation_energy_eV_per_atom": -0.492, "structure_is_from": "the Materials Project"}, {"formula": "V6PtGa5", "space_group": "Immm", "share_of_atoms": 0.231, "formation_energy_eV_per_atom": -0.423, "structure_is_from": "Alexandria"}], "energy_above_that_mixture_meV_per_atom": 18}, "run_times": {"relaxation_and_ground_state": ["The learned potential PET-OMat, first guess at the structure, which DFT may not use (4 atoms): 7 s on 4 vCPUs (AMD EPYC).", "r²SCAN single point, 19 runs: from 5 s (4 atoms, 588 k-points, light settings) to 23 s (16 atoms, 196 k-points, spin-polarised, light settings) on 4 vCPUs (AMD EPYC), summing to 3.2 min.", "r²SCAN single point, 2 runs (spin-polarised): 20 s (8 atoms, 1,936 k-points) and 35 s (16 atoms, 968 k-points) on 16 vCPUs (AMD EPYC).", "r²SCAN relaxation, 4 runs (4 atoms, spin-polarised): from 12 s (588 k-points, 5 steps) to 15 s (686 k-points, 5 steps) on 4 vCPUs (AMD EPYC), summing to 54 s.", "r²SCAN relaxation, 8 runs (spin-polarised): from 9 s (4 atoms, 686 k-points, 6 steps) to 25 s (16 atoms, 196 k-points, 6 steps) on 16 vCPUs (AMD EPYC), summing to 2.5 min.", "r²SCAN single point with band energies (4 atoms, 3,872 k-points, bands at 585 k-points, spin-polarised): 18 s on 16 vCPUs (AMD EPYC).", "r²SCAN single point with density of states (4 atoms, 2,662 k-points, spin-polarised): 15 s on 16 vCPUs (AMD EPYC).", "r²SCAN+SOC single point with density of states (4 atoms, 2,662 k-points): 21 s on 16 vCPUs (AMD EPYC).", "Together these used 85 vCPU-minutes."]}}